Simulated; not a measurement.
{"film": "amorphous Ga–Zn oxide (Ga:Zn = 2:1)", "defect": "one H in an oxygen vacancy", "series": "Single H atoms in oxygen vacancies in amorphous Ga–Zn oxide (Ga:Zn = 2:1), from site to site", "method": "Plane-wave PAW DFT in our DFT code, at the one k-point (¼, ¼, ¼) and at the film's own fixed lattice. r²SCAN found the structures, with the middle of a smooth cutoff at 330 eV in the searches and then at 540 eV. HSE06, DD-PBE0 and HISS are single points at those structures, at 510 eV. DD-PBE0 has 1/ε∞ = 0.313 of exact exchange, by the film's calculated ε∞, and HISS is a double range-separated hybrid. An even number of electrons was relaxed without spin, and then tested for a lower magnetic state in r²SCAN, but in the hybrids only at saddles with a narrow gap. \"HSE06, relaxed\" is no single point, but has each structure converged again in HSE06. At each charge DFT relaxed starting structures about the site, and for a full shell that stayed there a learned potential proposed more. The lowest form at the site was taken, which needn't be the lowest in the cell. Where hops were searched, it then settled, step by step, into any lower minimum that it reaches with its electrons kept, either over less than 0.2 eV or, if that minimum is no hop away, by a way no higher than its lowest hop. Values are for the settled form unless they say otherwise. Only forms with the H on metal were searched, and a hydroxyl beside trapped electrons may lie lower. Further electrons count as the defect's if a metal within 4.2 Å of the H has a good share of them, so their trap may be a new bond beside it. Some starts at −1 moved metals or an O by 1 to 3 Å to make room for one, and how fast such a form arises is unknown. The learned potential followed up only the first round of those starts, and only where that gave a new or lower form. A formation energy has the Fermi level at the conduction edge, counts O from ½O₂ and H from ½H₂ at rest, and has Kumagai and Oba's correction for a charge's images. A level (q/q′) is the Fermi level at which those charges tie. Levels are counted from the same method's conduction edge in the perfect cell, with its atoms at rest, so a negative one is in the gap and a positive one in the band. That edge is at Γ, from a 2×2×2 mesh. Electrons that spread over more than a quarter of the atoms are the band's, and give no value. Atoms' shares and charges, lengths and harmonic wavenumbers are r²SCAN's. A free energy adds the ideal gas and three modes for each atom that comes or goes, and no other change in the film's vibrations or edges. To see whether the glass itself had relaxed, each full shell's form was undone, with any missing O put back in the best of up to 25 holes. A form one hop away wasn't, and may include such a gain. It's the end of one of the lowest few hops, and others may end lower. In, Ga and Zn count as bonded to O within 2.65, 2.35 and 2.5 Å, and to H within 2.45, 2.2 and 2.25. A bond to O is broken or made if it passes that by 0.15 Å on both sides. Coordinates are in Å from the O, the vacant site, the H or the middle of two H.", "film's_making": "The film is modelled by 8 cubic, periodic and stoichiometric cells of 168 atoms, with no surface and no hydrogen of their own. A learned potential cooled each from a melt, at 10 K/ps from 1,900 to 700 K, at no pressure. r²SCAN relaxed the cells to zero pressure, though a cube keeps a shear stress of about 1 GPa, and aged them: it put a vacancy (neutral, and +2) or a proton at each O, or a hydride beside each metal atom, relaxed, undid that and relaxed again, and kept any form that was over 0.04 eV lower with no O–O or metal–metal bond. A wider search can still find lower ones. A sputtered or ALD film isn't made so, and its structure may differ.", "known_errors": "At 34 sites r²SCAN's search was repeated with twice the effort and another seed. Of their 60 forms, 49 kept their energy within 0.05 eV. Seven came out lower, by up to 0.4 eV (about 30% of r²SCAN's gap), and four higher, by up to 0.75. Forms in five compositions were relaxed again in cells eight times as large, in r²SCAN at the lower cutoff and with no new search. Some bare vacancies then gave their electrons to the band, and fell by 0.4 to 1.5 eV (30% of r²SCAN's gap or more), so the small cell can hold forms that a film wouldn't. They were all three neutral ones whose filled level lay within 0.3 eV of the conduction edge, three of 13 from there to 0.7, and seven of nine at +1 within 0.6, but none of 13 deeper forms. With electrons kept at the defect, 39 levels moved by 0.05 eV (root mean square; 4% of that gap), and 81 formation energies by 0.06, but 20 others, in which more than five atoms move over 0.5 Å, by 0.18 (15%). At the same structures, 16 r²SCAN levels differed in VASP by 0.04 eV, and 40 formation energies by 0.07 (root mean squares; 3 and 5% of the gap). From each method's conduction edge, 29 levels lay on average 0.57 eV higher in r²SCAN than in the RPA with G₀W₀'s edge, and 0.40 higher in HSE06 (19 and 14% of G₀W₀'s gap). DD-PBE0's and HISS's differed from the RPA's by 2 and 5% of it (root mean squares), though their gaps are 17% wider. Those tests were made before starts that rearrange the film were added at −1. With about twice the starts, that form's energy then stayed within 0.05 eV at 11 of 16 sites, fell at two, by up to 0.7 eV (about half of r²SCAN's gap), and rose at three, by up to 0.5. In cells eight times as large, 20 forms with two electrons trapped beside one H were relaxed again too. Five of the nine whose filled level lay over r²SCAN's conduction edge or within 0.3 eV of it gave them to the band, but none of 11 deeper ones. With their electrons kept, their levels moved by 0.05 eV (root mean square; 3% of r²SCAN's gap). ", "lab_check": "We found no measured thermodynamic level or formation energy of this defect in an amorphous film, so those and their trends with composition are unchecked. In crystalline ZnO, r²SCAN makes H on an O site a shallow donor, as is observed. Five of hydrogen's harmonic wavenumbers in crystalline ZnO and In₂O₃ were 5.3% from measured ones in r²SCAN (root mean square, with the stretches' anharmonicity taken out), which just misses our bar of 5%. This defect's two were 8% low and 5% high. HSE06's gap of amorphous InGaZnO₄ is 21% under measured ones, and DD-PBE0's and HISS's are 8 to 9% over.", "cell": {"atoms": "Ga48 Zn24 O96", "side_Å": 12.9, "film's_density_g/cm³": 5.08}, "site": "cell 7, site 112 (Ga2Zn), an O that was chosen at random, apart from its cell's others", "that_O_in_the_perfect_film": {"its_metals_(and_how_many_O_each_has)": "Ga at 1.84 Å (5 O), Ga at 1.88 Å (4 O), Zn at 1.96 Å (4 O)", "Bader_charge_e": -1.32, "electron's_potential_energy_over_the_mean_at_O_eV": 0.31, "atoms_within_3.5_Å_xyz": "O 0.00 0.00 0.00; Ga 1.28 -1.32 -0.12; Ga -1.77 -0.62 0.10; Zn -0.47 1.13 -1.53; O -2.34 0.66 -1.13; O 0.48 -1.98 -1.85; O 0.39 -2.54 1.06; O 2.36 -0.65 1.38; Ga 1.62 0.75 2.27; O -2.26 -0.61 1.82; O -0.45 2.93 -0.93; O 1.12 2.40 1.69; O 0.47 0.71 -3.14; O -2.31 -2.21 -0.70; O 2.93 -1.25 -1.02; Ga 1.04 3.20 0.06"}, "cell's_gap_eV": {"r²SCAN": 1.65, "HSE06": 2.89, "DD-PBE0": 4.23, "HISS": 3.79, "HSE06, relaxed": 2.83}, "calculated_static_permittivity_in_the_correction": 10.4, "charges": [{"charge": "+1", "starting_structures": "28", "hydrogen_is": "H on metal", "hydrogen": [{"nearest_O_Å": 2.635, "its_metals": "Ga at 1.65 Å (4 O), Zn at 1.69 Å (3 O)", "Bader_charge_e": -0.46}], "from_the_chosen_site_Å": 0.37, "film's_change": {"furthest_move": "Ga by 1.50 Å", "move_over_0.5_Å": "1 Ga, 3 Zn and 3 O", "bonds_broken": "3 Zn–O", "bonds_made": "1 Ga–O and 2 Zn–O"}, "atoms_within_3.5_Å_xyz": "H 0.00 0.00 0.00; Ga 0.95 -1.35 0.02; Zn -0.94 0.78 -1.17; O 2.09 -0.65 1.47; O 0.11 -2.05 -1.67; O 0.04 -2.54 1.20; O -0.75 2.64 -0.73; O 0.03 0.61 -2.89; Ga 1.44 0.66 2.54; O -2.82 0.71 -0.76; O 0.89 2.26 1.85; O 2.61 -1.37 -0.87; Ga 0.73 3.03 0.22; Ga 0.67 -1.07 -3.16", "H's_wavenumbers_cm⁻¹": [1792, 988, 548], "formation_energy_eV": {"r²SCAN": 3.31, "HSE06": 3.44, "DD-PBE0": 4.05, "HISS": 4.07, "HSE06, relaxed": 3.51}, "of_which_the_images'_correction_in_r²SCAN_eV": 0.08, "to_add_for_a_free_energy_eV": {"note": "Those two gases can't be in equilibrium together. In H₂, water sets a far lower potential for O, which wasn't calculated."}}, {"charge": "0", "starting_structures": "12, of which 4 gave electrons to the conduction band", "hydrogen_is": "H on metal", "hydrogen": [{"nearest_O_Å": 2.553, "its_metals": "Ga at 1.63 Å (4 O), Zn at 1.66 Å (3 O)", "Bader_charge_e": -0.46}], "trapped_electrons": {"of_the_highest_filled_level": "Ga with 3 O has 25% (and gains 0.49 e), Zn with 3 O has 16% (and gains 0.23 e)", "closest_of_those_metals": "Ga–Zn at 2.62 Å, against 3.22 in the perfect film"}, "from_the_chosen_site_Å": 0.66, "film's_change": {"furthest_move": "O by 1.28 Å", "move_over_0.5_Å": "1 O and 1 Ga", "bonds_broken": "2 Zn–O", "bonds_made": "1 Ga–O and 1 Zn–O"}, "trapped_electrons'_Kohn–Sham_level_eV": {"r²SCAN": -0.34, "HSE06": -0.99, "DD-PBE0": -2.17, "HISS": -1.61, "HSE06, relaxed": -1.02}, "formation_energy_eV": {"r²SCAN": 4.99, "HSE06": 4.97, "DD-PBE0": 5.08, "HISS": 5.31, "HSE06, relaxed": 5.0}}, {"charge": "−1", "starting_structures": "97, of which 23 gave electrons to the conduction band, 4 trapped their charge elsewhere in the film and 6 went to another place or bonding", "hydrogen_is": "H on metal", "hydrogen": [{"nearest_O_Å": 2.551, "its_metals": "Ga at 1.66 Å (3 O), Ga at 1.77 Å (4 O)", "Bader_charge_e": -0.49}], "trapped_electrons": {"of_the_highest_filled_level": "Ga with 3 O has 29% (and gains 0.87 e), Zn with 3 O has 18% (and gains 0.32 e)", "closest_of_those_metals": "Ga–Zn at 2.44 Å, against 3.16 in the perfect film"}, "from_the_chosen_site_Å": 0.37, "film's_change": {"furthest_move": "O by 1.75 Å", "move_over_0.5_Å": "4 O, 2 Zn and 1 Ga", "bonds_broken": "2 Ga–O and 1 Zn–O", "bonds_made": "2 Ga–O and 1 Zn–O"}, "atoms_within_3.5_Å_xyz": "H 0.00 0.00 0.00; Ga -1.64 -0.27 0.07; Ga 1.36 -1.14 -0.01; Zn -0.30 1.33 -2.04; O 1.90 -0.36 1.66; O 0.74 -1.81 -1.68; O -2.15 0.79 -1.33; O 0.55 -2.41 1.10; O -2.08 -0.01 1.78; O -0.29 2.75 -0.70; O -2.16 -1.92 -0.61; Ga 1.08 -0.42 -3.02; O 3.07 -0.94 -0.74; Ga 1.65 1.16 2.62; Ga 0.74 -1.61 2.84", "H's_wavenumbers_cm⁻¹": [1638, 1000, 789], "trapped_electrons'_Kohn–Sham_level_eV": {"r²SCAN": -0.95, "HSE06": -1.69, "DD-PBE0": -2.87, "HISS": -2.29, "HSE06, relaxed": -1.72}, "formation_energy_eV": {"r²SCAN": 4.95, "HSE06": 4.58, "DD-PBE0": 4.13, "HISS": 4.55, "HSE06, relaxed": 4.57}, "of_which_the_images'_correction_in_r²SCAN_eV": 0.13, "to_add_for_a_free_energy_eV": {"note": "Those two gases can't be in equilibrium together. In H₂, water sets a far lower potential for O, which wasn't calculated."}}], "level_(+1/−1)_from_the_conduction_edge_eV": {"r²SCAN": 0.82, "HSE06": 0.57, "DD-PBE0": 0.04, "HISS": 0.24, "HSE06, relaxed": 0.53}, "stable_charge_at_the_conduction_edge,_before_any_hop": {"r²SCAN": "+1", "HSE06": "+1", "DD-PBE0": "+1", "HISS": "+1", "HSE06, relaxed": "+1"}, "those_methods_agree_on_it": true, "formation_energy_of_this_site's_vacancy_with_no_H,_before_any_settling_elsewhere,_by_charge_eV": {"+2": {"r²SCAN": 4.59, "HSE06": 4.98, "DD-PBE0": 6.18, "HISS": 6.05, "HSE06, relaxed": 5.09}, "0": {"r²SCAN": 4.0, "HSE06": 3.81, "DD-PBE0": 3.89, "HISS": 4.11, "HSE06, relaxed": 3.83}}, "energy_of_filling_it_from_H₂,_for_each_H,_with_electrons_at_the_conduction_edge_eV": {"from charge 0 to +1": {"r²SCAN": -0.69, "HSE06": -0.37, "DD-PBE0": 0.16, "HISS": -0.04, "HSE06, relaxed": -0.32}, "from charge +2 to +1": {"r²SCAN": -1.28, "HSE06": -1.54, "DD-PBE0": -2.13, "HISS": -1.98, "HSE06, relaxed": -1.58}}, "notes": ["At charge 0, in r²SCAN, the highest filled level lies over the conduction edge or within 0.6 eV of it, so in a larger cell the band may take its electrons."], "note_on_the_runs": "A run of rough relaxations has up to four, with the time of all and the steps of the longest.", "run_times": ["rough r²SCAN relaxations of a search, in our DFT code, 71 runs (168 atoms): 102 to 3,140 s each on 4 vCPUs (AMD EPYC, AMD EPYC 9755, Intel Xeon).", "relaxations with a learned potential, and not DFT, 2 runs (168 atoms): 6 to 7 s each on one shared H100.", "r²SCAN relaxation and single point, in our DFT code, 6 runs (168 atoms): 312 to 585 s each on 8 vCPUs (AMD EPYC, AMD EPYC 9755, Intel Xeon).", "single points in HSE06, DD-PBE0, HISS, with the search for lower states, in our DFT code, 4 runs (168 atoms): 37 to 132 s each on one H100.", "HSE06 relaxation and single point, in our DFT code, 4 runs (168 atoms): 21 to 55 s each on one H100.", "r²SCAN force constants by finite differences, in our DFT code, 3 runs (168 atoms): 313 to 657 s each on 8 vCPUs (AMD EPYC 9755, Intel Xeon).", "the molecule O₂ in each method, in our DFT code (2 atoms): 43 s on one H200.", "the molecule H₂ in each method, in our DFT code (2 atoms): 56 s on one H200.", "rough r²SCAN relaxations of a search, in our DFT code (168 atoms): 8 s on one H200.", "r²SCAN relaxation and single point, in our DFT code (168 atoms): 11 s on one H200.", "single points in HSE06, DD-PBE0, HISS, with the search for lower states, in our DFT code (168 atoms): 35 s on one H200.", "HSE06 relaxation and single point, in our DFT code (168 atoms): 19 s on one H200.", "single points in r²SCAN, HSE06, DD-PBE0, HISS, with the search for lower states, in our DFT code (168 atoms): 110 s on one H200.", "single points in HSE06, with the search for lower states, in our DFT code (168 atoms): 32 s on one H200."]}